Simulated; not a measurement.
{"formula": "Na4PdGeO6", "space_group": "C2", "property": "relaxed structure and formation energy", "method": {"name": "r²SCAN", "program": "dft", "known_error": "On oxides and halides in our tests, it missed measured formation enthalpies by 0.07 eV per atom and volumes by 1% on average. Its competing phases and elements may have used any of our builds. Put on one zero, their energies agreed within 0.13 meV per atom in nine of ten, but about one magnetic run in fifty ended in another state."}, "notes": ["A learned potential took the relaxation's first steps, and DFT finished it. No distortion of lower symmetry was looked for, except any that an order of spins or orbitals brings, so the crystal may be unstable against one.", "The hull is built from a list of measured and predicted phases of these elements, in the same method. Most of those were relaxed by a learned potential and then loosely by DFT, which in a few left the potential's cell as it was.", "In our tests the cohesive energies of 22 transition metals missed by 0.4 eV per atom on average, and a compound carries its elements' errors in proportion.", "A label such as Na1 counts that element's sites, in the structure's order.", "The formation energy is relative to bcc Na, fcc Pd (ferromagnetic in r²SCAN, unlike the real metal; the moments lower that metal by about 10 meV per Pd atom), diamond Ge and O₂ molecules.", "Our list of phases has no other structure of this formula, so none was compared.", "In our tests on compounds of Rh, Ir, Pd, Pt or Au with oxygen or a halogen, the gap in r²SCAN was typically 30 to 50% narrower than HSE06's, which may itself be too wide."], "values": {"formation_energy_eV_per_atom": -1.581, "energy_above_hull_meV_per_atom": 19, "cohesive_energy_eV_per_atom": 4.03, "band_gap_eV": 2.03, "gap_is_direct": false, "least_direct_gap_eV": 2.09, "density_g_per_cm3": 4.74, "volume_Å3_per_atom": 10.72, "magnetic_order": "none", "dimensions_of_bonding": 3, "is_polar": true, "nearest_neighbours_Å": {"Ge–O": 1.94, "Pd–O": 2.04, "Na–O": 2.24}, "neighbours": {"Na1, Na2 and Na3": "6 O at 2.24 to 2.51 Å [NaO₆ octahedron, uneven bonds, angles 73 to 108°]", "Na4": "6 O at 2.24 Å [NaO₆ octahedron, angles 79 to 99°]", "Pd": "6 O (2 at 2.04 and 4 at 2.05 Å) [PdO₆ octahedron, angles 77 to 95°]", "Ge": "6 O at 1.94 Å [GeO₆ octahedron, angles 82 to 95°]", "O1, O2 and O3": "1 Ge at 1.94 Å, 1 Pd at 2.04 to 2.05 Å and 4 Na at 2.24 to 2.51 Å"}, "shortest_distances_of_other_pairs_Å": {"Na–Na": 2.89, "Na–Pd": 3.05, "Pd–Ge": 3.05, "Na–Ge": 3.05}, "lowest_mixture_of_other_formulas": [{"formula": "Na2GeO3", "space_group": "Cmc2_1", "share_of_atoms": 0.5, "formation_energy_eV_per_atom": -1.948, "structure_is_from": "the Materials Project"}, {"formula": "Na2PdO3", "space_group": "Fddd", "share_of_atoms": 0.5, "formation_energy_eV_per_atom": -1.252, "structure_is_by_analogy": true}], "energy_above_that_mixture_meV_per_atom": 19}, "structure": {"cell": {"a": 5.287, "b": 9.158, "c": 5.61, "beta": 108.71}, "sites": [["Na", "2a", 0, 0, 0], ["Na", "2a", 0, 0.3156, 0], ["Na", "2a", 0, 0.6642, 0], ["Na", "2b", 0, 0.1587, 0.5], ["Pd", "2b", 0, 0.826, 0.5], ["Ge", "2b", 0, 0.4917, 0.5], ["O", "4c", 0.1987, 0.6514, 0.704], ["O", "4c", 0.2335, 0.477, 0.2966], ["O", "4c", 0.2436, 0.3482, 0.7041]], "relaxed_in": "r²SCAN", "before_relaxation": {"source": "a calculated one from the Open Quantum Materials Database", "space_group": "C2", "cell": {"a": 5.305, "b": 9.18, "c": 5.531, "beta": 108.89}, "sites": [["Na", "2a", 0, 0, 0], ["Na", "2a", 0, 0.3114, 0], ["Na", "2a", 0, 0.6641, 0], ["Na", "2b", 0, 0.1573, 0.5], ["Pd", "2b", 0, 0.8249, 0.5], ["Ge", "2b", 0, 0.4902, 0.5], ["O", "4c", 0.2018, 0.65, 0.7075], ["O", "4c", 0.2326, 0.4765, 0.2911], ["O", "4c", 0.2436, 0.3462, 0.7088]]}}, "notes_on_the_results": {"notes": ["Through their 6 O, Na1 to Na3 each share edges with 8 Na, 2 Pd and 2 Ge, and corners with 2 Na (Na–O–Na 163 to 165°), 2 Pd and 2 Ge. Through its 6 O, Na4 shares edges with 6 Na, 3 Pd and 3 Ge, and corners with 6 Na (Na–O–Na 163 to 165°). Through its 6 O, Pd shares edges with 9 Na and 3 Ge, and corners with 6 Na. Through its 6 O, Ge shares edges with 9 Na and 3 Pd, and corners with 6 Na.", "No moments survive from a start with parallel spins.", "The band gap is indirect, from a point near k = (0.3, 1, −0.07) to a point near k = (0.73, 0, −0.33). The least direct gap lies at a point near k = (0.68, 0, −0.27). Here k is in the reciprocal axes of the conventional cell."]}, "run_times": {"relaxation_and_ground_state": ["The learned potential PET-MAD, first guess at the structure, which DFT may not use (12 atoms): 12 s on 4 vCPUs (AMD EPYC).", "r²SCAN single point, 2 runs (12 atoms): 23 s (80 k-points, spin-polarised) and 38 s (288 k-points) on 4 vCPUs (Intel Xeon).", "r²SCAN relaxation (12 atoms, 80 k-points, 5 steps): 25 s on 4 vCPUs (Intel Xeon).", "r²SCAN single point with band energies (12 atoms, 80 k-points, bands at 152 k-points): 12 s on 16 vCPUs (Intel Xeon).", "r²SCAN single point with band energies, 2 runs (12 atoms, 80 k-points, bands at 30 k-points): 18 to 21 s each on 4 vCPUs (Intel Xeon).", "Together these used 12 vCPU-minutes."]}}